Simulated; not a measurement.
{"formula": "ZnCN2", "space_group": "I-42d", "property": "surface energy and band edges", "of": {"face": "(3 1 0)", "termination": "Zn, with N at 0.83 Å, half a plane of C2N4 at 1.07 Å, C at 1.58 Å, Zn at 1.90 Å, N at 2.06 Å and Zn at 2.78 Å beneath it as cut"}, "method": {"name": "r²SCAN on a slab, with HSE06 for the band edges that are marked so", "program": "dft", "known_error": "In our tests on ten faces, ionisation energies were on average 0.4 eV off in HSE06 and 0.8 in r²SCAN, and up to 1.1 and 1.7 too low (MgO), and seven faces' affinities 0.3 and 0.4 eV off on average, and up to 0.9 and 1.2; the surface energy is untested."}, "notes": ["The band edges are the crystal's own, and leave out the face's states in the gap.", "The cut isn't flat, but goes round some atoms.", "The cut breaks 8.0 Zn–N (2.03 Å) bonds per nm², for the two new faces together.", "The slab is bare and stoichiometric. A learned potential (PET-OMat) chose its cut and starting positions, from which r²SCAN relaxed it, with its middle held. A reconstruction may have been missed.", "The remaining notes are on the crystal's structure and ground state.", "The gap in r²SCAN is typically 20 to 30% too narrow, by our tests."], "caution": "Some of these results are doubtful; see the notes after them.", "structure": {"cell": {"a": 8.785, "c": 5.412}, "sites": [["Zn", "8d", 0.0464, 0.25, 0.125], ["C", "8d", 0.5686, 0.25, 0.125], ["N", "16e", 0.0724, 0.6913, 0.4201]], "relaxed_in": "r²SCAN", "starting_structure": "a measured one from the Crystallography Open Database", "slab": {"atoms": 96, "thickness_A": 16.7, "surface_cell": {"a": 5.41, "b": 14.15, "gamma": 79.0}}}, "values": {"surface_energy_J_per_m2": 0.61, "ionisation_energy_eV": 6.1, "electron_affinity_eV": 2.24, "ionisation_energy_hse06_eV": 6.68, "electron_affinity_hse06_eV": 1.78, "gap_at_face_eV": 2.74, "filled_surface_states_above_valence_top_eV": 0.72, "empty_surface_states_below_conduction_bottom_eV": 0.41, "tensile_surface_stress_averaged_over_directions_N_per_m": -0.7, "outer_atoms_move_out_from_slab_middle_A": {"Zn": -1.09}}, "ground_state": {"method": "r²SCAN", "program": "dft", "energy_above_hull_meV_per_atom": 0, "magnetic_order": "none"}, "notes_on_the_results": {"notes": ["Relaxing moves Zn atoms by up to 1.2 Å, so the values are of a face that has rearranged, and may no longer end as it was cut.", "Another cut of this face gives 0.61 J/m².", "The remaining notes are on the crystal's structure and ground state.", "Learned potentials relaxed some other structures of this formula and put them higher, and DFT didn't calculate them, so one may still be lower."]}, "run_times": {"this_property": ["The learned potential PET-OMat, screening and relaxations of candidate slabs, 3 runs (at most 128 atoms): from 4.7 min (1 face) to 14 min (12 faces) on 16 vCPUs, summing to 25 min.", "r²SCAN relaxation in a fixed cell, 8 runs (cell with vacuum): from 77 s (32 atoms, 9 k-points, 6 steps) to 14 min (96 atoms, 9 k-points, 7 steps) on 16 vCPUs, summing to 36 min.", "r²SCAN single point, 7 runs: from 6 s (16 atoms, 4×4×4 k-mesh) to 76 s (64 atoms, 3 k-points, cell with vacuum) on 4 vCPUs (AMD EPYC), summing to 3.4 min.", "r²SCAN single point, 8 runs (cell with vacuum): from 32 s (48 atoms, 12 k-points) to 2.8 min (96 atoms, 8 k-points) on 16 vCPUs, summing to 9.9 min.", "r²SCAN single point with band energies, 4 runs (cell with vacuum): from 2.0 min (48 atoms, 16 k-points, bands at 26 k-points) to 12 min (96 atoms, 8 k-points, bands at 18 k-points) on 16 vCPUs (AMD EPYC), summing to 31 min.", "r²SCAN single point with band energies (16 atoms, 45 k-points, bands at 1 k-point): 10 s on 4 vCPUs (AMD EPYC).", "HSE06 single point with band energies (16 atoms, 45 k-points, bands at 3 k-points): 61 s on 16 vCPUs (AMD EPYC).", "HSE06 single point, 4 runs (cell with vacuum): from 3.7 min (64 atoms, 3 k-points) to 11 min (48 atoms, 6 k-points) on 16 vCPUs (AMD EPYC), summing to 30 min.", "Together these used 36 vCPU-hours.", "These runs were for 4 cuts of its faces together."]}}